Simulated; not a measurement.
{"title": "HF breaking the Si–Si dimer bond of (*Si)₂(*SiH)SiF, with NH₃ as the proton's relay, on Si(100)-(2×1), with one H on each dimer atom", "sort": "cleavage of a dimer bond", "process": "chemical etching, by neutral molecules or atoms in a vacuum, with no ions, light or solvent", "equation": "(*Si)₂(*SiH)SiF + HF(g) + NH₃(g) → (*Si)₂SiF₂ + *SiH₂ + NH₃(g)", "notation": "A star marks an atom that is bound to the rest of the solid, a dot a dangling bond, and (g) one molecule or atom in the gas.", "surface": "Si(100)-(2×1), with one H on each dimer atom. On the reacting Si atom, F took the place of H.", "molecules": ["HF, hydrogen fluoride", "NH₃, ammonia"], "series": [{"series": "A molecule breaks one of a surface atom's bonds (the etchant: HF; the surface: Si(100)-(2×1), with one H on each dimer atom; the site: 1; the bond: to *SiH (a dimer bond); the atom's end groups: F; the atom's bonds to the solid: 3)", "what_changes": "the proton's relay", "here": "NH₃"}, {"series": "A molecule breaks one of a surface atom's bonds (the etchant: HF; the proton's relay: NH₃; the surface: Si(100)-(2×1), with one H on each dimer atom; the site: 1; the atom's end groups: F; the atom's bonds to the solid: 3; the kind of bond: one to the solid)", "what_changes": "the bond", "here": "to *SiH (a dimer bond)"}, {"series": "A molecule breaks one of a surface atom's bonds (the etchant: HF; the proton's relay: NH₃; the atom's end groups: F; the atom's bonds to the solid: 3; the kind of bond: one to the solid)", "what_changes": "the surface and its site, and where an atom has unlike bonds the one that breaks", "here": "Si(100)-(2×1), with one H on each dimer atom; site 1; (*Si)₂(*SiH)SiF; bond to *SiH (a dimer bond)"}, {"series": "A molecule breaks one of a surface atom's bonds (the etchant: HF; the proton's relay: NH₃; the surface: Si(100)-(2×1), with one H on each dimer atom; the site: 1; the atom's end groups at first: F; the kind of bond: one to the solid; the earlier steps' gas: HF)", "what_changes": "the number of earlier steps on that atom, and where an atom has unlike bonds the one that breaks", "here": "0, (*Si)₂(*SiH)SiF, bond to *SiH (a dimer bond)"}], "method": {"slab": "The slab was cut from the bulk crystal, with 7 atomic layers and an H-capped back. The lowest 2 layers and their H are held. For this record DFT relaxed all but the 32 held atoms of the slab's 80 (Si₅₆H₂₃F), in a periodic cell of 10.87 by 10.87 Å at 90° (1.18 nm²) that is 27.5 Å high.", "dft": "Plane-wave PAW DFT, with a cutoff of 570 eV (around which the plane waves fade out), a 2×2 mesh of k-points shifted from Γ by 0.5 and 0.5 of a step, Gaussian smearing of 0.01 eV and a dipole correction. Each gas is one molecule in a box, at the same cutoff. Structures were converged on r²SCAN+rVV10's own forces, to 0.03 eV/Å unless a doubt says otherwise, by our optimiser, in which a learned potential only chooses the next point. Each energy is then a single point with a search for lower electronic states, magnetic ones included. The values in HSE06-D3(BJ), rev-vdW-DF2, RPBE and ωB97M-V are such single points on r²SCAN+rVV10's structures, and not those methods' own minima or saddles. RPBE has no dispersion term, so can put a state that dispersion binds, as it does a large adsorbed molecule, far too high.", "search": "Paths were searched with the potential PET-MAD (PET-MAD-S 1.6, learned from r²SCAN without spin), with D3(BJ) added. From 1 choice of reacting atoms it relaxed 179 poses with the bonds half made, tried to climb from 27 of them to saddles, and drove the bonds from 16 other starts, and found 23 paths, repeats included. 6 of the lowest paths were then tried in DFT. The record gives one that runs downhill from the gas if there is one, and otherwise the lowest, preferring those without side reactions. Each saddle has a negative curvature in DFT, and was followed down on both sides. A lower path, or another reaction altogether, may exist. Any barrier between the gas and the path's start wasn't searched for in DFT. Beside those counts, a second search from 40 new starts, with another learned potential, offered DFT one further path. The lowest product was also sought by a second search, from new starts. DFT also relaxed an adsorbed form that an earlier search had met on this surface, for this step or another. That gave the adsorbed complex.", "clusters": "A value “on a cluster” is the slab's in ωB97M-V, plus the named method's less ωB97M-V's on H17F2NSi9, which is cut from each structure around the reacting atoms, with H on its 12 cut bonds. A gas is its own cluster. Those runs are the DFT code's, all-electron and scalar-relativistic, with the functionals in x2c-TZVPPall with added diffuse functions, and with no counterpoise correction. CCSD(T) is on restricted Hartree–Fock orbitals, with a frozen core and frozen natural orbitals, in x2c-TZVPPall, and MP2 adds the step to x2c-QZVPPall with diffuse functions, without extrapolating. Whatever the cluster leaves out, such as most of a molecule's binding by dispersion, stays the hybrid's. As a test of the cut, the change from r²SCAN+rVV10 to ωB97M-V in the reaction energy differs by 0.01 eV between cluster and slab, or 1% of that value.", "zero_point_terms": "They are harmonic, from the vibrations of 14 atoms at and around the reacting bonds, with all the others held.", "warnings": "The optimiser's points go through the program's interface for dynamics, which can warn of a trajectory's energy whenever the search jumps to an unrelated structure. A real change of electronic state at a given structure shows against its single point, and is then listed as a doubt."}, "known_errors": ["Where 17 saddles from the same search were set against experiments, mostly for small molecules on silicon and metals, r²SCAN+rVV10's energy from the gas was off by 0.38 eV on average (70% of their mean size), and too low in 16. Against seven measured activation energies of eliminations from silanes, halodisilanes and germanes in the gas, r²SCAN+rVV10 with zero-point terms was off by 0.18 eV on average (8%), and missed our mark on the changes between like reactions (0.28 eV off, or about 100% of their mean size). On those molecules ωB97M-V (7%) and CCSD(T) (5%) met our marks. The highest step of one atom's removal didn't predict the measured activation energies of eight whole etches of Si and SiO₂, and missed our mark. Three of those, all by halogens or their atoms, had a stage for which no path to a stable product was found, and the other five were off by 0.8 eV on average (about 80%).", "In a random 44 steps with a whole barrier, a harder search from another seed moved that by a mean 0.04 eV (3%), and lowered no highest saddle by over 0.05 eV, but in two it found only a barrier 0.3 or 0.5 eV (5 or 48%) higher. Of eight with a partial or stray path, it lowered one by 1.05 eV (75% of those barriers' mean). Of 11 with no barrier, it gave a saddle in one. ", "Energies are electronic ones, extrapolated to no smearing, with no zero-point, thermal or entropy terms and no spin–orbit coupling. They hold for this slab and coverage, and the slab's size wasn't varied for this case."], "doubts": ["This is the flat monohydride, whereas a wafer that was last cleaned in HF is rougher and richer in H.", "Some of these results are doubtful; see the notes after them."], "reacting_bonds": {"mechanism_searched": "The reacting Si atom gains F, and the Si atom from which it parts gains H. The proton goes by way of NH₃, which takes it and gives up one of its own.", "site_and_mechanism": "by a relay", "bonds_to_form": ["Si49–F81", "N83–H82", "Si52–H84"], "bonds_to_break": ["F81–H82", "N83–H84", "Si49–Si52"]}, "outcome": "One saddle was found on the path.", "values": [{"quantity": "barrier, for a later part of the step", "definition": "The energy of the saddle less that of the adsorbed complex. The path itself starts 0.40 eV above the latter, and no barrier between those two was calculated.", "eV": {"r²SCAN+rVV10": 0.5, "CCSD(T) on a cluster": 0.57, "HSE06-D3(BJ)": 0.47, "rev-vdW-DF2": 0.52, "RPBE": 0.55, "ωB97M-V": 0.53}, "agreement": "The slab's 4 methods with dispersion span 0.06 eV, or 12% of r²SCAN+rVV10's value.", "zero_point_term_to_add_eV": {"r²SCAN+rVV10": 0.04}}, {"quantity": "saddle's energy from the gas, for a later part of the step", "definition": "The energy of the saddle less that of the reactants apart. It's negative where the saddle lies below the gas's level.", "eV": {"r²SCAN+rVV10": -0.58, "CCSD(T) on a cluster": -0.32, "HSE06-D3(BJ)": -0.46, "rev-vdW-DF2": -0.45, "RPBE": 0.41, "ωB97M-V": -0.46}, "agreement": "The slab's 4 methods with dispersion agree on the sign, and span 0.13 eV, or 22% of r²SCAN+rVV10's value. RPBE, without dispersion, has the opposite sign to r²SCAN+rVV10.", "zero_point_term_to_add_eV": {"r²SCAN+rVV10": 0.19}}, {"quantity": "reverse barrier, for a part of the step", "definition": "The energy of the saddle less that of the path's end.", "eV": {"r²SCAN+rVV10": 1.21, "CCSD(T) on a cluster": 1.47, "HSE06-D3(BJ)": 1.11, "rev-vdW-DF2": 1.15, "RPBE": 1.25, "ωB97M-V": 1.4}, "agreement": "The slab's 4 methods with dispersion span 0.29 eV, or 24% of r²SCAN+rVV10's value.", "zero_point_term_to_add_eV": {"r²SCAN+rVV10": 0.1}}, {"quantity": "adsorption energy", "definition": "The energy of the adsorbed complex less that of the reactants apart. It's negative where the gas binds, before it reacts. Only places near the reacting sites were searched.", "eV": {"r²SCAN+rVV10": -1.08, "CCSD(T) on a cluster": -0.89, "HSE06-D3(BJ)": -0.93, "rev-vdW-DF2": -0.97, "RPBE": -0.15, "ωB97M-V": -0.99}, "agreement": "The slab's 4 methods with dispersion agree on the sign, and span 0.15 eV, or 14% of r²SCAN+rVV10's value. RPBE, without dispersion, has the same sign as r²SCAN+rVV10.", "zero_point_term_to_add_eV": {"r²SCAN+rVV10": 0.15}}, {"quantity": "reaction energy", "definition": "The energy of the products apart less that of the reactants apart. It's negative where the step releases energy. The surface after was relaxed from this path's end, and may not be in its lowest form.", "eV": {"r²SCAN+rVV10": -1.59, "CCSD(T) on a cluster": -1.57, "HSE06-D3(BJ)": -1.38, "rev-vdW-DF2": -1.43, "RPBE": -0.97, "ωB97M-V": -1.64}, "agreement": "The slab's 4 methods with dispersion agree on the sign, and span 0.26 eV, or 16% of r²SCAN+rVV10's value. RPBE, without dispersion, has the same sign as r²SCAN+rVV10.", "zero_point_term_to_add_eV": {"r²SCAN+rVV10": 0.03}}, {"quantity": "reaction energy before anything leaves", "definition": "The energy of the path's end less that of the reactants apart.", "eV": {"r²SCAN+rVV10": -1.79, "CCSD(T) on a cluster": -1.79, "HSE06-D3(BJ)": -1.57, "rev-vdW-DF2": -1.6, "RPBE": -0.85, "ωB97M-V": -1.86}, "agreement": "The slab's 4 methods with dispersion agree on the sign, and span 0.29 eV, or 16% of r²SCAN+rVV10's value. RPBE, without dispersion, has the same sign as r²SCAN+rVV10.", "zero_point_term_to_add_eV": {"r²SCAN+rVV10": 0.09}}, {"quantity": "desorption energy of what leaves", "definition": "The energy of the products apart less that of the path's end. It includes the surface's relaxation afterwards, and no barrier to it was searched for.", "eV": {"r²SCAN+rVV10": 0.2, "CCSD(T) on a cluster": 0.21, "HSE06-D3(BJ)": 0.19, "rev-vdW-DF2": 0.17, "RPBE": -0.12, "ωB97M-V": 0.22}, "agreement": "The slab's 4 methods with dispersion agree on the sign, and span 0.05 eV, or 25% of r²SCAN+rVV10's value. RPBE, without dispersion, has the opposite sign to r²SCAN+rVV10.", "zero_point_term_to_add_eV": {"r²SCAN+rVV10": -0.05}}], "notes": ["A separate search over sites and conformers found no product of this equation alone that lies more than 0.05 eV below this path's.", "No rate is given, since the barrier or the vibrations that were calculated don't support one."], "states": {"about": "All of these are r²SCAN+rVV10's, unless a key names another method. An atom's number is its place in the cell, and a bonded neighbour is any atom within about 1.3 times the sum of the covalent radii, which at a saddle can be a mere contact. Energies count from the surface before the step, with any arriving gas far away. An imaginary wavenumber is from DFT's curvature along a direction that the optimiser's model gave, so its size is a lower limit. Stiff vibrations are the harmonic ones above 1300 cm⁻¹, of the atoms around the reacting bonds alone. Bader's charges are left out where their basins were doubtful, and on a slab with covalent bonds between like atoms, where their signs can mislead. Löwdin's are on another scale, and are too positive by the electrons that their orbitals miss, as their mean shows. A slab's gap and edges are those of the whole thin slab at its k-points, surface states and underside included, so they aren't the material's own. Those points omit Γ, so they can overstate even the slab's gap, and serve only to compare states. Where a molecule has no bound empty level, its LUMO is a state of its box. The dipole is the whole cell's, and is positive where its positive end is on top.", "in_order": [{"state": "the surface before the step", "is": "a minimum", "lengths_Å": {"Si49–Si52": 2.41}, "stiff_vibrations_per_cm": [2159], "bonded_neighbours_Å": {"Si49": "F80 1.61, Si48 2.35, Si41 2.35, Si52 2.41", "Si52": "H75 1.49, Si43 2.35, Si44 2.35, Si49 2.41"}, "loewdin_charges_e": {"Si49": 0.7, "Si52": 0.12, "mean of all atoms": 0.04}, "gap_eV": {"r²SCAN+rVV10": 1.65, "HSE06-D3(BJ)": 2.08}, "band_edges_from_the_vacuum_eV": {"r²SCAN+rVV10": {"highest_filled": -5.43, "lowest_empty": -3.78}, "HSE06-D3(BJ)": {"highest_filled": -5.68, "lowest_empty": -3.6}}, "dipole_e_Å": -0.09}, {"state": "the first arriving gas", "is": "a molecule of HF", "lengths_Å": {"F81–H82": 0.92}, "stiff_vibrations_per_cm": [4095], "bonded_neighbours_Å": {"F81": "H82 0.92", "H82": "F81 0.92"}, "loewdin_charges_e": {"F81": -0.46, "H82": 0.53, "mean of all atoms": 0.04}, "homo_lumo_gap_eV": {"r²SCAN+rVV10": 9.73, "HSE06-D3(BJ)": 10.74}}, {"state": "the second arriving gas", "is": "a molecule of NH₃", "lengths_Å": {"N83–H84": 1.01}, "stiff_vibrations_per_cm": [1670, 1671, 3475, 3592, 3594], "bonded_neighbours_Å": {"N83": "H86 1.01, H84 1.01, H85 1.01", "H84": "N83 1.01"}, "loewdin_charges_e": {"N83": -0.82, "H84": 0.33, "mean of all atoms": 0.04}, "homo_lumo_gap_eV": {"r²SCAN+rVV10": 6.23, "HSE06-D3(BJ)": 6.76}}, {"state": "the adsorbed complex", "is": "a minimum off the path, the lowest that was found with the gas whole, which may lie at another site", "energy_eV": -1.08, "lengths_Å": {"N83–H82": 1.4, "F81–H82": 1.06, "N83–H84": 1.02, "F81–Si49": 2.68, "F81–Si54": 2.77}, "bonded_neighbours_Å": {"Si49": "F80 1.62, Si48 2.35, Si41 2.36, Si52 2.41", "Si54": "H77 1.49, Si45 2.35, Si46 2.36, Si55 2.40", "F81": "H82 1.06", "H82": "F81 1.06", "N83": "H86 1.01, H85 1.01, H84 1.02", "H84": "N83 1.02"}, "loewdin_charges_e": {"Si49": 0.71, "Si54": 0.2, "F81": -0.52, "H82": 0.4, "N83": -0.66, "H84": 0.34, "mean of all atoms": 0.04}, "gap_eV": {"r²SCAN+rVV10": 1.64, "HSE06-D3(BJ)": 2.07}, "dipole_e_Å": 0.4}, {"state": "the path's start", "is": "a minimum", "energy_eV": -0.68, "lengths_Å": {"Si49–F81": 1.7, "N83–H82": 1.05, "Si52–H84": 2.68, "F81–H82": 1.58, "N83–H84": 1.03, "Si49–Si52": 2.75}}, {"state": "the saddle", "is": "a saddle", "energy_eV": -0.58, "lengths_Å": {"Si49–F81": 1.65, "N83–H82": 1.02, "Si52–H84": 2.28, "F81–H82": 1.87, "N83–H84": 1.05, "Si49–Si52": 3.07}, "angles_deg": {"H82–F81–Si49": 129, "Si52–Si49–F81": 80, "F81–H82–N83": 128, "H84–N83–H82": 104, "N83–H84–Si52": 169, "Si49–Si52–H84": 72}, "imaginary_wavenumber_per_cm": 202, "bonded_neighbours_Å": {"Si49": "F80 1.65, F81 1.65, Si48 2.34, Si41 2.35", "Si52": "H75 1.53, Si43 2.34, Si44 2.34", "F81": "Si49 1.65", "H82": "N83 1.02", "N83": "H86 1.01, H82 1.02, H85 1.03, H84 1.05", "H84": "N83 1.05"}, "loewdin_charges_e": {"Si49": 1.04, "Si52": -0.2, "F81": -0.51, "H82": 0.4, "N83": -0.51, "H84": 0.35, "mean of all atoms": 0.04}, "gap_eV": {"r²SCAN+rVV10": 1.66, "HSE06-D3(BJ)": 2.07}, "dipole_e_Å": 0.93}, {"state": "the path's end", "is": "a minimum", "energy_eV": -1.79, "lengths_Å": {"Si49–F81": 1.6, "N83–H82": 1.01, "Si52–H84": 1.48, "F81–H82": 2.14, "N83–H84": 2.79, "Si49–Si52": 4.18}, "stiff_vibrations_per_cm": [1655, 1668, 2160, 2241, 3471, 3591, 3600], "bonded_neighbours_Å": {"Si49": "F81 1.60, F80 1.61, Si48 2.33, Si41 2.35", "Si52": "H84 1.48, H75 1.49, Si43 2.35, Si44 2.35", "F81": "Si49 1.60", "H82": "N83 1.01", "N83": "H82 1.01, H86 1.01, H85 1.01", "H84": "Si52 1.48"}, "loewdin_charges_e": {"Si49": 1.21, "Si52": 0.27, "F81": -0.47, "H82": 0.32, "N83": -0.8, "H84": -0.05, "mean of all atoms": 0.04}, "gap_eV": {"r²SCAN+rVV10": 1.7, "HSE06-D3(BJ)": 2.14}, "dipole_e_Å": 0.19}, {"state": "the surface after the step", "is": "a minimum", "lengths_Å": {"Si49–F81": 1.6, "Si52–H84": 1.48, "Si49–Si52": 4.17}, "stiff_vibrations_per_cm": [2165, 2240], "bonded_neighbours_Å": {"Si49": "F81 1.60, F80 1.61, Si48 2.34, Si41 2.34", "Si52": "H84 1.48, H75 1.49, Si44 2.35, Si43 2.35", "F81": "Si49 1.60", "H84": "Si52 1.48"}, "loewdin_charges_e": {"Si49": 1.23, "Si52": 0.27, "F81": -0.47, "H84": -0.03, "mean of all atoms": 0.04}, "gap_eV": {"r²SCAN+rVV10": 1.71, "HSE06-D3(BJ)": 2.15}, "band_edges_from_the_vacuum_eV": {"r²SCAN+rVV10": {"highest_filled": -5.43, "lowest_empty": -3.72}, "HSE06-D3(BJ)": {"highest_filled": -5.69, "lowest_empty": -3.54}}, "dipole_e_Å": -0.1}, {"state": "the leaving gas", "is": "a molecule of NH₃", "lengths_Å": {"N83–H82": 1.01}, "stiff_vibrations_per_cm": [1670, 1671, 3474, 3592, 3594], "bonded_neighbours_Å": {"H82": "N83 1.01", "N83": "H85 1.01, H82 1.01, H86 1.01"}, "loewdin_charges_e": {"H82": 0.33, "N83": -0.82, "mean of all atoms": 0.04}, "homo_lumo_gap_eV": {"r²SCAN+rVV10": 6.23, "HSE06-D3(BJ)": 6.76}}]}, "structures": {"about": "Positions in Å of the reacting groups and the atoms that hold them, with the vacuum along +z. The minima and saddles are r²SCAN+rVV10's. The slab is periodic in its plane, so two bonded atoms may be printed a cell apart.", "the path's start": "Si41 4.15 6.72 13.73; Si43 4.02 1.44 13.75; Si44 6.69 4.10 13.74; Si48 1.43 3.98 13.73; Si49 2.88 5.26 15.06; Si52 4.81 3.32 14.92; H75 5.34 2.81 16.26; F80 1.71 6.41 15.43; F81 3.12 5.08 16.73; H82 4.57 5.25 17.36; N83 5.59 5.17 17.60; H84 5.88 4.27 17.19; H85 6.11 5.92 17.14; H86 5.75 5.18 18.60", "the saddle": "Si41 4.15 6.72 13.74; Si43 4.03 1.45 13.75; Si44 6.71 4.09 13.73; Si48 1.41 3.97 13.73; Si49 2.72 5.38 15.05; Si52 4.91 3.23 14.97; H75 5.56 2.60 16.20; F80 1.58 6.55 15.34; F81 2.92 5.13 16.67; H82 4.41 5.46 17.74; N83 5.40 5.32 17.51; H84 5.37 4.62 16.73; H85 5.80 6.19 17.13; H86 5.95 4.97 18.28", "the path's end": "Si41 4.16 6.77 13.76; Si43 4.03 1.39 13.73; Si44 6.77 4.13 13.77; Si48 1.35 4.00 13.68; Si49 2.60 5.49 14.98; Si52 5.58 2.56 15.06; H75 6.58 1.54 15.48; F80 1.58 6.55 15.64; F81 3.18 4.73 16.26; H82 4.69 5.36 17.63; N83 5.69 5.48 17.57; H84 4.98 3.10 16.30; H85 5.95 6.19 18.25; H86 6.10 4.61 17.89"}, "notes_on_the_results": {"doubts": ["At the path's start F81–H82 parted already. No saddle was located for that, and one may lie higher."]}, "run_times": ["r²SCAN+rVV10 relaxation, with the learned potential PET-MAD choosing the steps, 12 runs (80 to 86 atoms): 25 to 141 s each on 16 vCPUs (AMD EPYC, Intel Xeon 6975P-C).", "r²SCAN+rVV10 single point, with a search for lower electronic states, 15 runs (80 to 86 atoms): 44 to 247 s each on 16 vCPUs (AMD EPYC, AMD EPYC 9755, Intel Xeon, Intel Xeon 6975P-C).", "search for the step's paths with the learned potential PET-MAD and D3(BJ) (86 atoms): 3,722 s on 16 vCPUs (AMD EPYC).", "starts for a second search with the learned potential PET-MAD and D3(BJ) (86 atoms): 289 s on 8 vCPUs (AMD EPYC).", "searches for saddles and their ends with a learned potential, and not DFT (86 atoms): 127 s on one shared H100.", "single points on a second search's paths with the learned potential PET-MAD and D3(BJ) (86 atoms): 53 s on 4 vCPUs (AMD EPYC).", "r²SCAN+rVV10 relaxation of a molecule in the DFT code, with the learned potential PET-MAD choosing the steps, 4 runs (2 to 4 atoms): 11 to 32 s each on 8 vCPUs (AMD EPYC).", "r²SCAN+rVV10 single point of a molecule in the DFT code, with a search for lower electronic states, 4 runs (2 to 4 atoms): 17 to 29 s each on 8 vCPUs (AMD EPYC).", "r²SCAN+rVV10 search for saddles and their ends in the DFT code, with the learned potential PET-MAD choosing the steps (86 atoms): 1,436 s on 16 vCPUs (Intel Xeon).", "search for the lowest product with the learned potential PET-MAD and D3(BJ), 2 runs (82 to 86 atoms): 173 to 199 s each on 16 vCPUs (Intel Xeon).", "first guesses at the step's saddles with the learned potential PET-MAD and D3(BJ) (82 atoms): 273 s on 16 vCPUs (AMD EPYC).", "relaxations with a learned potential, and not DFT (82 atoms): 25 s on one shared H100.", "checks of the proposed structures with the learned potential PET-MAD and D3(BJ) (82 atoms): 16 s on 8 vCPUs (AMD EPYC).", "rev-vdW-DF2 single point of a molecule in the DFT code, with a search for lower electronic states, 3 runs (2 to 4 atoms): 9 to 23 s each on 8 vCPUs (AMD EPYC).", "RPBE single point of a molecule in the DFT code, with a search for lower electronic states, 3 runs (2 to 4 atoms): 6 to 13 s each on 8 vCPUs (AMD EPYC).", "HSE06-D3(BJ) single point of a molecule in the DFT code, with a search for lower electronic states, 3 runs (2 to 4 atoms): 12 to 24 s each on 8 vCPUs (AMD EPYC).", "ωB97M-V single point of a molecule in the DFT code, with a search for lower electronic states, 3 runs (2 to 4 atoms): 30 to 56 s each on 8 vCPUs (AMD EPYC).", "rev-vdW-DF2 single point, with a search for lower electronic states (80 atoms): 60 s on 16 vCPUs (AMD EPYC).", "RPBE single point, with a search for lower electronic states (80 atoms): 42 s on 16 vCPUs (AMD EPYC).", "HSE06-D3(BJ) single point, with a search for lower electronic states (80 atoms): 14 s on one H200.", "ωB97M-V single point, with a search for lower electronic states (80 atoms): 35 s on one H200.", "rev-vdW-DF2 single points on 4 structures in the DFT code, with a search for lower electronic states (86 atoms): 304 s on 16 vCPUs (AMD EPYC 9755).", "RPBE single points on 4 structures in the DFT code, with a search for lower electronic states (86 atoms): 236 s on 16 vCPUs (AMD EPYC 9755).", "HSE06-D3(BJ) single points on 4 structures in the DFT code, with a search for lower electronic states (86 atoms): 78 s on one H100.", "ωB97M-V single points on 4 structures in the DFT code, with a search for lower electronic states (86 atoms): 155 s on one H100.", "r²SCAN+rVV10 force constants by finite differences in the DFT code, 5 runs (80 to 86 atoms): 421 to 1,908 s each on 16 vCPUs (AMD EPYC, AMD EPYC 9755, Intel Xeon).", "r²SCAN+rVV10 force constants by finite differences in the DFT code, 3 runs (2 to 4 atoms): 25 to 91 s each on 8 vCPUs (AMD EPYC).", "single points of a molecule or a capped cluster in HSE06-D3(BJ), ωB97M-V, r²SCAN+rVV10, in a triple-zeta basis, in the DFT code, 8 runs (2 to 29 atoms): 3 to 70 s each on 8 vCPUs (AMD EPYC, AMD EPYC 9755).", "CCSD(T) of a molecule or a capped cluster in a triple-zeta basis, with MP2 in a quadruple-zeta one, in the DFT code, 5 runs (23 to 29 atoms): 114 to 297 s each on 32 vCPUs (AMD EPYC, AMD EPYC 9755).", "CCSD(T) of a molecule or a capped cluster in a triple-zeta basis, with MP2 in a quadruple-zeta one, in the DFT code, 3 runs (2 to 4 atoms): 4 to 7 s each on 8 vCPUs (AMD EPYC)."]}